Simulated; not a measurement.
{"formula": "Ac2MnIrO8", "space_group": "P-1", "property": "Mössbauer parameters", "of": {"nucleus": "193Ir"}, "method": {"name": "r²SCAN", "program": "dft", "known_error": "These runs use the DFT code's usual PAW data, as the ground state did."}, "notes": ["The hyperfine field rests on the calculated magnetic order, leaves out its orbital and dipolar parts, which can be as large, and isn't given as a value. It has hardly been tested at this nucleus, and may be several times off.", "Spin–orbit coupling is left out, which can move the gradients at and beside Ir. In our tests it moved some heavy elements' by next to nothing, and Bi's in Bi₂Se₃ by over half.", "The gradients are those of the magnetic state, whose order, uneven filling of the orbitals or slight distortion can give a site a gradient or an asymmetry that the structure's symmetry forbids.", "The gradient at Ir depends on how its open d shell is filled, which spin–orbit coupling, left out here, can change. In our tests on four salts of Fe with nearly degenerate d orbitals, the splittings were mostly 1.6 to 3 times too large.", "The remaining notes are on the crystal's structure and ground state.", "The magnetic orders were compared without spin–orbit coupling, which is strong on Ir, and can change which is lowest.", "r²SCAN+U can choose the wrong magnetic order, or give one to a crystal that really has none."], "caution": "The crystal's structure or ground state is in some doubt; see the notes after the results.", "values": {"sites": {"Ir": {"isomer_shift_mm_per_s": 0.56, "quadrupole_splitting_mm_per_s": -1.54, "Vzz_1e21_V_per_m2": -9.17, "asymmetry": 0.75, "Vzz_axis": "at 82° to its shortest bond (to O)", "contact_hyperfine_field_T": null}}}, "structure": {"cell": {"a": 5.249, "b": 5.949, "c": 6.306, "alpha": 77.66, "beta": 68.28, "gamma": 76.9}, "sites": [["Mn", "1a", 0, 0, 0], ["Ac", "2i", 0.3685, 0.8232, 0.3436], ["Ir", "1c", 0, 0.5, 0], ["O", "2i", 0.1968, 0.0383, 0.6754], ["O", "2i", 0.2105, 0.7003, 0.0518], ["O", "2i", 0.2263, 0.1805, 0.0508], ["O", "2i", 0.2256, 0.5199, 0.6927]], "relaxed_in": "r²SCAN+U (U = 1.7 eV on Mn)", "starting_structure": "a calculated one from the Alexandria database"}, "ground_state": {"method": "r²SCAN+U", "program": "dft", "energy_above_hull_meV_per_atom": 67, "magnetic_order": "antiferromagnetic", "kind_of_order_is_decided_in_this_method": false}, "notes_on_the_results": {"notes": ["The parameters are for atoms at rest. Velocities are for the γ ray of 73 keV. They are calculated without the U, on the structure and in the magnetic order that r²SCAN+U gave. The splitting has the sign of eQVzz, for the ground level's tabulated quadrupole moment Q of +751 mb (Stone, IAEA, INDC(NDS)-0833, 2021).", "At Ir the calculation gives a contact hyperfine field of size 61.4 T.", "By Löwdin's projections in the DFT code, Ir's d orbitals hold 6.64 electrons, and dxy + dx²−y² − (dxz + dyz)/2 − dz² is −0.53, with z along the axis of Vzz. These counts move charge from anions to cations, so they compare only between sites with like neighbours, and to about 0.03 electron. A positive imbalance makes Vzz more positive, but uneven p orbitals, which aren't counted, often outweigh it.", "The isomer shift is against Ir metal, from the density at the nucleus by a straight line that is fitted to the measured shifts of 7 sites. So few sites make the known error itself unsure, and five of them are complex ions, which we calculated in salts of our own choice.", "The remaining notes are on the crystal's structure and ground state.", "The magnetic order is undecided, since the lowest states are too close to rank with confidence.", "The electrons with a U may settle in several states, and this is the lowest that a search found in this cell.", "The crystal has moments on Ir, which has no U, and in our tests on such compounds so narrow a gap in r²SCAN+U was typically a seventh of HSE06's.", "We don't give the band gap with spin–orbit coupling, which is in doubt."]}, "run_times": {"this_property": ["r²SCAN single point with electric field gradients (24 atoms, 140 k-points, spin-polarised): 2.2 min on 16 vCPUs (Intel Xeon).", "r²SCAN single point, 3 runs (24 atoms, spin-polarised): from 51 s (32 k-points) to 3.8 min (140 k-points) on 16 vCPUs (Intel Xeon), summing to 7.6 min.", "Together these used 2.6 vCPU-hours."]}}